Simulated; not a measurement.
{"formula": "Co3Nb(PO4)4", "space_group": "Pm", "property": "magnetic ground state among collinear orders", "method": {"name": "r²SCAN+U (U = 2.3 eV on Co)", "program": "dft", "known_error": "On oxides and halides with a U in our tests, it told rightly whether a magnet has a net moment or is an antiferromagnet in 158 of 184, missed measured ordered moments by 0.3 μB on average, and gave an order to 10 of 11 that really have none. Its competing phases and elements may have used any of our builds. Put on one zero, their energies agreed within 0.13 meV per atom in nine of ten, but about one magnetic run in fifty ended in another state."}, "notes": ["The moments are spins alone, and a site's is that within a sphere whose radius is about 0.4 of its atom's shortest bond.", "A label such as Co1 counts that element's sites, in the structure's order.", "In our tests on oxides, the gap in r²SCAN with a U missed measured ones by 0.5 eV on average, and was about as often too wide as too narrow."], "caution": "Some of these results are doubtful; see the notes after them.", "structure": {"cell": {"a": 4.913, "b": 5.899, "c": 9.845, "beta": 90.84}, "sites": [["Co", "1a", 0, 0, 0], ["Co", "1a", 0.3856, 0, 0.4825], ["Co", "1b", 0.5191, 0.5, 0.0327], ["Nb", "1b", 0.9048, 0.5, 0.546], ["P", "1a", 0.566, 0, 0.1675], ["P", "1a", 0.8789, 0, 0.6797], ["P", "1b", 0.0536, 0.5, 0.8686], ["P", "1b", 0.319, 0.5, 0.355], ["O", "1a", 0.1777, 0, 0.6517], ["O", "1a", 0.257, 0, 0.1382], ["O", "1a", 0.6046, 0, 0.3209], ["O", "1a", 0.7989, 0, 0.8259], ["O", "1b", 0.1141, 0.5, 0.7065], ["O", "1b", 0.2914, 0.5, 0.2066], ["O", "1b", 0.6156, 0.5, 0.4074], ["O", "1b", 0.7493, 0.5, 0.8704], ["O", "2c", 0.1662, 0.3026, 0.4314], ["O", "2c", 0.1969, 0.2921, 0.9287], ["O", "2c", 0.7112, 0.2025, 0.0985], ["O", "2c", 0.7366, 0.207, 0.6016]], "relaxed_in": "r²SCAN+U (U = 2.3 eV on Co)", "starting_structure": "a calculated one from the Alexandria database"}, "values": {"magnetic_order": "antiferromagnetic", "kind_of_order_is_decided_in_this_method": false, "net_moment_μB_per_formula_unit": 0.0, "site_moments_μB": {"Co1": [2.97, -2.97], "Co2": [2.55, -2.55], "Co3": [2.6, -2.6], "O2": [0.17, -0.17], "O4": [0.07, -0.07], "O10": [0.07, -0.07, 0.03, -0.03], "O11": [0.1, -0.1, 0.05, -0.05]}, "list_of_orders": [{"order": "the ground state's order (spins opposed in half of the Co1–Co3 pairs at 3.80 Å, all of the Co1–Co1 pairs at 4.91 Å, all of the Co1–Co2 pairs at 5.09 Å and all at 5.46 Å)", "energy_meV_per_magnetic_atom": -10.0}, {"order": "spins opposed in half of the Co1–Co3 pairs at 3.80 Å, all of the Co1–Co1 pairs at 4.91 Å, all of the Co1–Co2 pairs at 5.09 Å and none at 5.46 Å", "energy_meV_per_magnetic_atom": -9.8}, {"order": "spins opposed in half of the Co1–Co3 pairs at 3.80 Å, all of the Co1–Co1 pairs at 4.91 Å, none of the Co1–Co2 pairs at 5.09 Å and all at 5.46 Å", "energy_meV_per_magnetic_atom": -9.7}, {"order": "spins opposed in all of the Co1–Co3 pairs at 3.80 Å, none of the Co1–Co1 pairs at 4.91 Å, none of the Co1–Co2 pairs at 5.09 Å and all at 5.46 Å", "energy_meV_per_magnetic_atom": -6.9}, {"order": "parallel spins", "energy_meV_per_magnetic_atom": 0}]}, "ground_state": {"method": "r²SCAN+U", "program": "dft", "energy_above_hull_meV_per_atom": 75}, "notes_on_the_results": {"notes": ["By their coarse meshes of k-points, the list's energies can be several meV off.", "Spins are opposed in half of the Co1–Co3 pairs at 3.80 Å and in half at 3.91 Å. The spins form (110) layers 1.4 to 2.4 Å apart, two up and two down.", "This is the lowest state found from 25 collinear starts. The list's distances and energies, per Co, are from rougher runs with fewer k-points, on the structure relaxed from parallel spins. With the full k-points, and relaxed only where that promised a gain, this state lies 10.0 meV per Co below parallel spins. Relaxing this order promised next to no gain, so its structure is the one to which the parallel start relaxed. The list leaves out further states, from −9.5 up.", "The electrons with a U may settle in several states, and this is the lowest that a search found in this cell. A run that starts from free atoms' orbitals, with high parallel spins, ends instead in another insulating state. That lies 4 meV per atom above the lowest state that a search of the orbitals finds, with both on a starting guess that a learned potential had relaxed and DFT hadn't."]}}